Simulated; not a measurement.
{"formula": "YRhAu2", "space_group": "I-4m2", "property": "optical response and colour of a metal", "method": {"name": "r²SCAN", "program": "dft", "known_error": "In our tests on 21 metals, its reflectance near 633 nm missed the measured one by 4 percentage points in the median, but by 19 to 28 in copper, TiN and AuAl₂, and in an earlier test by 38 in VN."}, "notes": ["The spectrum is that of independent particles, without local fields or spin–orbit coupling. The free electrons' damping isn't calculated, but taken as 0.1 eV. The transitions between bands are smeared by 0.1 eV, and their lifetimes, which would smooth peaks and dips, are left out.", "A reflectance is a flat surface's at normal incidence, and the colour is that of its mirror reflection in daylight. They and ε are means over polarisations. The film is free-standing and has that mean ε, and the sunlight is AM1.5G. The sphere is far smaller than the wavelength, and a value for a range is a mean over photon energy.", "r²SCAN puts the filled d bands of Au too high, so any transitions from them begin too low, in a true metal by some tenths of an eV.", "The lowest plasmon is taken as the first energy at which ε₁ rises through zero with an ε₂ under 2, or under 5 if that zero is sharp. The strongest peak of energy loss can lie far higher. Over 8 eV ε₁ often grazes zero, so the plasmon can be many eV wide, and another zero could have counted. Its energy hasn't been tested against measurement."], "values": {"unscreened_plasma_energy_of_free_electrons_eV": 4.29, "least_unscreened_plasma_energy_over_polarisations_eV": 3.96, "polarisation_of_plasmon_and_onset": "along c", "lowest_plasmon_eV": 11.17, "interband_onset_eV": null, "reflectance_percent": {"450 nm": 53, "550 nm": 55, "633 nm": 55, "650 nm": 55}, "permittivity_at_633_nm": {"ε1": 5.2, "ε2": 26}, "interband_ε2": {"0.5 eV": 3.9, "0.75 eV": 13, "1 eV": 17, "1.25 eV": 20, "1.5 eV": 26, "2 eV": 26, "3 eV": 15, "5 eV": 10}, "colour_CIELAB": {"L*": 79, "a*": 1, "b*": 1, "C*": 2}, "sunlight_absorbed_by_an_opaque_piece_percent": 46, "daylight_through_a_10_nm_film_percent": 20, "width_of_hyperbolic_range_eV": 0.0, "absorption_of_a_small_sphere_in_water_um2_per_um3": {"400 to 700 nm": 13, "700 to 1350 nm": 3.7}, "mean_interband_ε2_from_800_to_2500_nm": 17}, "structure": {"cell": {"a": 4.203, "c": 8.306}, "sites": [["Y", "2a", 0, 0, 0], ["Rh", "2c", 0, 0.5, 0.25], ["Au", "2b", 0, 0, 0.5], ["Au", "2d", 0, 0.5, 0.75]], "relaxed_in": "r²SCAN", "starting_structure": "a calculated one from the Alexandria database"}, "ground_state": {"method": "r²SCAN", "program": "dft", "energy_above_hull_meV_per_atom": 45, "magnetic_order": "none"}, "notes_on_the_results": {"notes": ["The free electrons' plasma energy is 4.29 eV (4.0 across c and 4.9 along c). The plasmon is given for light polarised along c, where the crystal conducts best. That polarisation's ε₁ first rises through zero at 0.84 eV, but with an ε₂ of 28 that is too damped to count as a plasmon. The lowest zero that is sharp, or has little loss, is the plasmon at 11.17 eV.", "Up to 8 eV, the mean ε₂ of the transitions between bands has local peaks of 31 at 1.6 eV and 10 at 4.5 eV. For light polarised along c, the ε₂ of the transitions between bands is already over 1 at 0.3 eV, the lowest energy that is looked at, so no onset is given. A clear window, in which it stays under 1 just above the plasmon, is looked for only where the plasmon lies under 5 eV.", "At 633 nm, by axis, ε is 8.7 + 27i across c and −1.6 + 23i along c. Depending on the polarisation, it reflects 54% across c and 58% along c, a contrast of 3 points by the unrounded values.", "The absorption of a small sphere of it in water has no strong, clear peak between 0.5 and 5 eV, but rises to 49 μm² per μm³ by 5 eV. The sphere's plasmon needs ε₁ near −3.5 and a small ε₂.", "From 1.74 eV to 2.38 eV, ε₁ is negative for one polarisation and positive for another, and that is the widest of several such stretches. But to count as hyperbolic it has to be larger in size than ε₂ in both, and no such range is 0.05 eV wide. Within that stretch it comes nearest at 2.12 eV, where ε is 3.6 + 26i across c and −2.9 + 21i along c."]}, "run_times": {"this_property": ["r²SCAN single point with independent-particle optics (4 atoms, 800 k-points, 400-point k-mesh for the optics, 67 bands, k·p interpolation between the k-points): 32 s on 4 vCPUs (Intel Xeon)."]}}